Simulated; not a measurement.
{"series": "A free film of rutile (P4₂/mnm) GeO2 with (110) faces, 6 layers of cations thick, at its crystal's own lattice, bare", "what_changes": "the cell, in which a larger one allows more reconstructions", "about": "These values are gathered from the members' own records, and the series may have further members that aren't given here. A pair of members is compared in the methods that have both. The methods disagree on it if two put it in opposite orders, each by more than any stated margin, and it's otherwise too close to tell if one is within that margin. Signs are counted likewise. A percentage is null where the mean size is within the margin. Agreement between methods doesn't show that they're right.", "quantities": [{"quantity": "the mean surface energy of its two faces, in J/m²", "methods_and_checks": ["Single points, in VASP unless another code is named, on r²SCAN+rVV10 structures that the learned potential PET-MAD searched, at 0 K with static nuclei. One-shot HSE06 is HSE06's energy and levels on r²SCAN+rVV10's orbitals, without self-consistency. r²SCAN+rVV10's bare surface energies, as means over Wulff shapes, against 17 measured on oxides, nearly all by calorimetry on powders: 28% off on average (our mark is 25%), and 7 are too large in size; the changes between them are 79% off (mark 50%), and 37 of 49 go the right way. This missed our marks. The measurements disagree too: monoclinic ZrO2 has 3.45 J/m² by its heat of solution (Radha et al., 2009), and 1.93 by that of adsorbing water (Drazin and Castro, 2015). r²SCAN+rVV10's shifts of the outer atoms, against 18 from diffraction on TiO2, Al2O3, MgO and ZnO: 64% off on average (our mark is 40%), and 12 are too large in size; 16 of 18 have the right sign. This missed our marks. A search with twice the effort, from another seed, found a lower form, by over 0.02 J/m², in 0 of 40 bare films that keep their phase. The largest gain was 0.00 J/m², or 0% of their mean surface energy. The records give the forms so found, but a film with no such start may have missed as much."], "members": [{"member": "1×1", "r²SCAN+rVV10": 1.452, "r²SCAN": 1.186, "PBEsol": 1.027, "LDA": 1.299, "one-shot HSE06": 1.056}, {"member": "2×1", "r²SCAN+rVV10": 1.452, "r²SCAN": 1.187, "PBEsol": 1.03, "LDA": 1.298, "one-shot HSE06": 1.049}], "agreement": {"margin": 0.02, "all methods": {"on_each_member's_sign": {"agree": 2, "disagree": 0}, "on_each_pair's_order": {"agree": 0, "disagree": 0, "too_close_to_tell": 1}}, "r²SCAN against r²SCAN+rVV10": {"on_each_member's_sign": {"agree": 2, "disagree": 0}, "on_each_pair's_order": {"agree": 0, "disagree": 0, "too_close_to_tell": 1}, "mean_difference": -0.265, "mean_absolute_difference_as_percent_of_the_mean_size": 18.3, "mean_absolute_difference_in_changes_between_members_as_percent_of_their_mean_size": null}, "PBEsol against r²SCAN+rVV10": {"on_each_member's_sign": {"agree": 2, "disagree": 0}, "on_each_pair's_order": {"agree": 0, "disagree": 0, "too_close_to_tell": 1}, "mean_difference": -0.423, "mean_absolute_difference_as_percent_of_the_mean_size": 29.2, "mean_absolute_difference_in_changes_between_members_as_percent_of_their_mean_size": null}, "LDA against r²SCAN+rVV10": {"on_each_member's_sign": {"agree": 2, "disagree": 0}, "on_each_pair's_order": {"agree": 0, "disagree": 0, "too_close_to_tell": 1}, "mean_difference": -0.153, "mean_absolute_difference_as_percent_of_the_mean_size": 10.6, "mean_absolute_difference_in_changes_between_members_as_percent_of_their_mean_size": null}, "one-shot HSE06 against r²SCAN+rVV10": {"on_each_member's_sign": {"agree": 2, "disagree": 0}, "on_each_pair's_order": {"agree": 0, "disagree": 0, "too_close_to_tell": 1}, "mean_difference": -0.399, "mean_absolute_difference_as_percent_of_the_mean_size": 27.5, "mean_absolute_difference_in_changes_between_members_as_percent_of_their_mean_size": null}}}, {"quantity": "the film's energy over the compound's usual crystal, in meV per cation", "methods_and_checks": ["Single points, in VASP unless another code is named, on r²SCAN+rVV10 structures that the learned potential PET-MAD searched, at 0 K with static nuclei. One-shot HSE06 is HSE06's energy and levels on r²SCAN+rVV10's orbitals, without self-consistency. r²SCAN+rVV10's bare surface energies, as means over Wulff shapes, against 17 measured on oxides, nearly all by calorimetry on powders: 28% off on average (our mark is 25%), and 7 are too large in size; the changes between them are 79% off (mark 50%), and 37 of 49 go the right way. This missed our marks. The measurements disagree too: monoclinic ZrO2 has 3.45 J/m² by its heat of solution (Radha et al., 2009), and 1.93 by that of adsorbing water (Drazin and Castro, 2015). r²SCAN+rVV10's shifts of the outer atoms, against 18 from diffraction on TiO2, Al2O3, MgO and ZnO: 64% off on average (our mark is 40%), and 12 are too large in size; 16 of 18 have the right sign. This missed our marks. A search with twice the effort, from another seed, found a lower form, by over 0.02 J/m², in 0 of 40 bare films that keep their phase. The largest gain was 0.00 J/m², or 0% of their mean surface energy. The records give the forms so found, but a film with no such start may have missed as much."], "members": [{"member": "1×1", "r²SCAN+rVV10": 270.5, "r²SCAN": 220.8, "PBEsol": 191.3, "LDA": 242.0, "one-shot HSE06": 196.7}, {"member": "2×1", "r²SCAN+rVV10": 270.5, "r²SCAN": 221.0, "PBEsol": 191.8, "LDA": 241.7, "one-shot HSE06": 195.4}], "agreement": {"margin": 3.0, "all methods": {"on_each_member's_sign": {"agree": 2, "disagree": 0}, "on_each_pair's_order": {"agree": 0, "disagree": 0, "too_close_to_tell": 1}}, "r²SCAN against r²SCAN+rVV10": {"on_each_member's_sign": {"agree": 2, "disagree": 0}, "on_each_pair's_order": {"agree": 0, "disagree": 0, "too_close_to_tell": 1}, "mean_difference": -49.6, "mean_absolute_difference_as_percent_of_the_mean_size": 18.3, "mean_absolute_difference_in_changes_between_members_as_percent_of_their_mean_size": null}, "PBEsol against r²SCAN+rVV10": {"on_each_member's_sign": {"agree": 2, "disagree": 0}, "on_each_pair's_order": {"agree": 0, "disagree": 0, "too_close_to_tell": 1}, "mean_difference": -78.9, "mean_absolute_difference_as_percent_of_the_mean_size": 29.2, "mean_absolute_difference_in_changes_between_members_as_percent_of_their_mean_size": null}, "LDA against r²SCAN+rVV10": {"on_each_member's_sign": {"agree": 2, "disagree": 0}, "on_each_pair's_order": {"agree": 0, "disagree": 0, "too_close_to_tell": 1}, "mean_difference": -28.7, "mean_absolute_difference_as_percent_of_the_mean_size": 10.6, "mean_absolute_difference_in_changes_between_members_as_percent_of_their_mean_size": null}, "one-shot HSE06 against r²SCAN+rVV10": {"on_each_member's_sign": {"agree": 2, "disagree": 0}, "on_each_pair's_order": {"agree": 0, "disagree": 0, "too_close_to_tell": 1}, "mean_difference": -74.5, "mean_absolute_difference_as_percent_of_the_mean_size": 27.5, "mean_absolute_difference_in_changes_between_members_as_percent_of_their_mean_size": null}}}, {"quantity": "the film's gap, in eV", "methods_and_checks": ["Single points, in VASP unless another code is named, on r²SCAN+rVV10 structures that the learned potential PET-MAD searched, at 0 K with static nuclei. One-shot HSE06 is HSE06's energy and levels on r²SCAN+rVV10's orbitals, without self-consistency. The crystals' ionisation energies in HSE06, one-shot or self-consistent, against 9 from photoemission on oxides and GaN: 7% off on average (our mark is 10%), and 3 are too large in size; the changes between them are 71% off (mark 50%), and 24 of 27 go the right way. This missed our marks. A search with twice the effort, from another seed, found a lower form, by over 0.02 J/m², in 0 of 40 bare films that keep their phase. The largest gain was 0.00 J/m², or 0% of their mean surface energy. The records give the forms so found, but a film with no such start may have missed as much. One-shot gaps are wider than self-consistent ones by 10% in TiO2, 32% in CeO2, and within 5% of them in our other compounds that had both."], "members": [{"member": "1×1", "r²SCAN+rVV10": 2.16, "one-shot HSE06": 3.34}, {"member": "2×1", "r²SCAN+rVV10": 2.15, "one-shot HSE06": 3.34}], "agreement": {"margin": 0.05, "one-shot HSE06 against r²SCAN+rVV10": {"on_each_member's_sign": {"agree": 2, "disagree": 0}, "on_each_pair's_order": {"agree": 0, "disagree": 0, "too_close_to_tell": 1}, "mean_difference": 1.18, "mean_absolute_difference_as_percent_of_the_mean_size": 55.0, "mean_absolute_difference_in_changes_between_members_as_percent_of_their_mean_size": null}}}, {"quantity": "the crystal's ionisation energy through the film's faces, as their mean, in eV", "methods_and_checks": ["Single points, in VASP unless another code is named, on r²SCAN+rVV10 structures that the learned potential PET-MAD searched, at 0 K with static nuclei. One-shot HSE06 is HSE06's energy and levels on r²SCAN+rVV10's orbitals, without self-consistency. The crystals' ionisation energies in HSE06, one-shot or self-consistent, against 9 from photoemission on oxides and GaN: 7% off on average (our mark is 10%), and 3 are too large in size; the changes between them are 71% off (mark 50%), and 24 of 27 go the right way. This missed our marks. A search with twice the effort, from another seed, found a lower form, by over 0.02 J/m², in 0 of 40 bare films that keep their phase. The largest gain was 0.00 J/m², or 0% of their mean surface energy. The records give the forms so found, but a film with no such start may have missed as much. One-shot gaps are wider than self-consistent ones by 10% in TiO2, 32% in CeO2, and within 5% of them in our other compounds that had both."], "members": [{"member": "1×1", "r²SCAN+rVV10": 8.48, "one-shot HSE06": 9.38}, {"member": "2×1", "r²SCAN+rVV10": 8.49, "one-shot HSE06": 9.39}], "agreement": {"margin": 0.05, "one-shot HSE06 against r²SCAN+rVV10": {"on_each_member's_sign": {"agree": 2, "disagree": 0}, "on_each_pair's_order": {"agree": 0, "disagree": 0, "too_close_to_tell": 1}, "mean_difference": 0.9, "mean_absolute_difference_as_percent_of_the_mean_size": 10.6, "mean_absolute_difference_in_changes_between_members_as_percent_of_their_mean_size": null}}}, {"quantity": "the mean surface stress, in N/m", "methods_and_checks": ["Single points, in VASP unless another code is named, on r²SCAN+rVV10 structures that the learned potential PET-MAD searched, at 0 K with static nuclei. One-shot HSE06 is HSE06's energy and levels on r²SCAN+rVV10's orbitals, without self-consistency. It hasn't been checked against measurements. A search with twice the effort, from another seed, found a lower form, by over 0.02 J/m², in 0 of 40 bare films that keep their phase. The largest gain was 0.00 J/m², or 0% of their mean surface energy. The records give the forms so found, but a film with no such start may have missed as much."], "members": [{"member": "1×1", "r²SCAN+rVV10": 1.48}, {"member": "2×1", "r²SCAN+rVV10": 1.38}]}]}